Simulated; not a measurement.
{"formula": "C20H28Br2N8", "space_group": "P-1", "property": "relaxed structure and formation energy", "method": {"name": "r²SCAN+rVV10", "program": "dft", "known_error": "On molecular and organic crystals with hydrogen in our tests, none with a Hubbard U, it put 14 formation energies 0.1 eV per atom below their measured enthalpies, and made volumes 5% too small, on average. Its competing phases and elements may have used any of our builds. Put on one zero, their energies agreed within 0.13 meV per atom in nine of ten, but about one magnetic run in fifty ended in another state."}, "notes": ["A learned potential took the relaxation's first steps, and DFT finished it. No distortion of lower symmetry was looked for, except any that an order of spins or orbitals brings, so the crystal may be unstable against one.", "The hull is built from a list of measured and predicted phases of these elements, in the same method. Most of those were relaxed by a learned potential and then loosely by DFT, which in a few left the potential's cell as it was.", "The formation energy leaves out zero-point energy, which matters with so much hydrogen.", "The cohesive energy is relative to free atoms, and not to free molecules.", "An organic compound can lie far above the hull and still keep, since its bonds change only over high barriers.", "The groups are judged by their atoms' distances, and leave out bonds to metals.", "A label such as C1 counts that element's sites, in the structure's order.", "The formation energy is relative to graphite, H₂ molecules, N₂ molecules and solid Br₂.", "Our list of phases has no other structure of this formula, so none was compared.", "In a crystal of molecules, the gap in r²SCAN+rVV10 was typically 35 to 45% narrower than by G₀W₀ in our tests."], "structure": {"cell": {"a": 4.476, "b": 5.608, "c": 21.523, "alpha": 86.76, "beta": 84.84, "gamma": 80}, "sites": [["C", "2i", 0.009, 0.2148, 0.4642], ["C", "2i", 0.0265, 0.3223, 0.1654], ["C", "2i", 0.0595, 0.7588, 0.2973], ["C", "2i", 0.0747, 0.3601, 0.7532], ["C", "2i", 0.119, 0.0022, 0.0867], ["C", "2i", 0.1643, 0.4575, 0.212], ["C", "2i", 0.2061, 0.792, 0.4857], ["C", "2i", 0.2182, 0.006, 0.4497], ["C", "2i", 0.2623, 0.1274, 0.1335], ["C", "2i", 0.4503, 0.0096, 0.398], ["H", "2i", 0.0135, 0.3807, 0.4361], ["H", "2i", 0.0483, 0.122, 0.0471], ["H", "2i", 0.0716, 0.0808, 0.8929], ["H", "2i", 0.0776, 0.5494, 0.8701], ["H", "2i", 0.157, 0.7612, 0.81], ["H", "2i", 0.1791, 0.6225, 0.3287], ["H", "2i", 0.2141, 0.8793, 0.2775], ["H", "2i", 0.1809, 0.2194, 0.7856], ["H", "2i", 0.253, 0.4539, 0.7307], ["H", "2i", 0.2762, 0.3276, 0.2461], ["H", "2i", 0.3417, 0.5483, 0.1875], ["H", "2i", 0.3599, -0.0052, 0.1687], ["H", "2i", 0.3677, 0.6311, 0.4735], ["H", "2i", 0.4486, 0.2096, 0.1099], ["N", "2i", 0.1808, 0.0928, 0.665], ["N", "2i", 0.2818, 0.8623, 0.6797], ["N", "2i", 0.3397, 0.1822, 0.6175], ["N", "2i", 0.4839, 0.2062, 0.3601], ["Br", "2i", 0.4073, 0.7303, 0.0497]], "relaxed_in": "r²SCAN+rVV10", "before_relaxation": {"source": "a measured one from the Crystallography Open Database", "space_group": "P-1", "cell": {"a": 4.629, "b": 5.703, "c": 21.711, "alpha": 87.49, "beta": 85.63, "gamma": 78.31}, "sites": [["C", "2i", 0.001, 0.2117, 0.4649], ["C", "2i", 0.0156, 0.3212, 0.1665], ["C", "2i", 0.0312, 0.7528, 0.2991], ["C", "2i", 0.096, 0.3692, 0.7505], ["C", "2i", 0.1181, 0.0034, 0.0869], ["C", "2i", 0.1433, 0.4549, 0.2134], ["C", "2i", 0.2067, 0.7933, 0.4856], ["C", "2i", 0.2114, 0.0045, 0.4505], ["C", "2i", 0.2497, 0.1274, 0.1344], ["C", "2i", 0.4356, 0.0064, 0.3992], ["H", "2i", 0.0004, 0.3552, 0.4409], ["H", "2i", 0.0477, 0.1203, 0.0535], ["H", "2i", 0.0546, 0.056, 0.8936], ["H", "2i", 0.0765, 0.5629, 0.8652], ["H", "2i", 0.1413, 0.7541, 0.8124], ["H", "2i", 0.1472, 0.63, 0.326], ["H", "2i", 0.1656, 0.8533, 0.2794], ["H", "2i", 0.1965, 0.2459, 0.7795], ["H", "2i", 0.2454, 0.456, 0.7309], ["H", "2i", 0.2521, 0.3378, 0.2427], ["H", "2i", 0.2859, 0.5436, 0.1917], ["H", "2i", 0.3374, 0.0079, 0.1657], ["H", "2i", 0.3472, 0.6518, 0.4755], ["H", "2i", 0.4096, 0.2012, 0.1141], ["N", "2i", 0.207, 0.098, 0.6637], ["N", "2i", 0.316, 0.8691, 0.6781], ["N", "2i", 0.3547, 0.1849, 0.616], ["N", "2i", 0.456, 0.1999, 0.3619], ["Br", "2i", 0.4036, 0.7347, 0.051]]}}, "values": {"formation_energy_eV_per_atom": -0.048, "energy_above_hull_meV_per_atom": 238, "cohesive_energy_eV_per_atom": 4.55, "band_gap_eV": 3.09, "gap_is_direct": false, "least_direct_gap_eV": 3.11, "density_g_per_cm3": 1.69, "volume_Å3_per_atom": 9.13, "magnetic_order": "none", "covalent_groups_of_non_metals_per_formula_unit": {"C20H28Br2N8": 1}, "dimensions_of_bonding": 0, "is_polar": false, "nearest_neighbours_Å": {"C–H": 1.08, "N–N": 1.31, "C–N": 1.34, "C–C": 1.38, "C–Br": 1.97}, "neighbours": {"C1 and C7": "1 H at 1.08 Å and 2 C at 1.38 to 1.40 Å (C–C–C 120 to 121°)", "C2, C4, C6 and C9": "2 H at 1.09 to 1.10 Å (107 to 108° apart) and 2 C at 1.51 to 1.53 Å (C–C–C 111 to 112°)", "C3": "2 H at 1.09 Å (109° apart), 1 N at 1.45 Å and 1 C at 1.52 Å (N–C–C 110°)", "C5": "2 H at 1.09 Å (110° apart), 1 C at 1.51 Å and 1 Br at 1.97 Å (C–C–Br 112°)", "C8": "3 C (2 at 1.40 and 1 at 1.45 Å)", "C10": "2 N at 1.34 and 1.36 Å and 1 C at 1.45 Å", "H1, H2, H3, H4, H5, H6, H7, H8, H9, H10, H11, H12, H13 and H14": "1 C at 1.08 to 1.10 Å", "N1": "2 N at 1.32 Å and 1 C at 1.45 Å", "N2": "2 N at 1.31 and 1.32 Å (106° apart)", "N3 and N4": "1 N at 1.31 to 1.32 Å and 1 C at 1.34 to 1.36 Å (N–N–C 102 to 106°)", "Br": "1 C at 1.97 Å"}, "lowest_mixture_of_other_formulas": [{"formula": "NH3", "space_group": "P2_13", "share_of_atoms": 0.414, "formation_energy_eV_per_atom": -0.365, "structure_is_from": "the Materials Project"}, {"formula": "C", "share_of_atoms": 0.336}, {"formula": "NH4Br", "space_group": "P-43m", "share_of_atoms": 0.207, "formation_energy_eV_per_atom": -0.6, "structure_is_from": "the Materials Project"}, {"formula": "CH4", "space_group": "I-43m", "share_of_atoms": 0.043, "formation_energy_eV_per_atom": -0.258, "structure_is_from": "the Materials Project"}], "energy_above_that_mixture_meV_per_atom": 238}, "measured": ["Measured at 150 K: a = 4.629 Å, b = 5.703 Å, c = 21.711 Å, α = 87.49°, β = 85.63° and γ = 78.31° (Acta Crystallographica E, 2004; COD 2204711). The relaxed volume is 5.4% smaller. In the measured cell, the relaxed fractional coordinates put every atom but H within 0.18 Å of its measured place, and every H within 0.30 Å. A measured place of H is often rough, above all where it was found with X-rays, which hardly see H and put it too near the atom that it is bonded to."], "notes_on_the_results": {"notes": ["Its volume ends 5% smaller than in the measured structure from which it began. The calculation leaves out thermal and zero-point expansion.", "The strongest bonds, judged by their lengths, form separate C₂₀H₂₈N₈Br₂ groups, and the shortest contact between those is H–H at 2.08 Å. Between atoms other than H it is C–N at 3.30 Å.", "No moments survive from a start with parallel spins.", "The band gap is indirect, from the zone-boundary point k = (0.5, 0, 0) to the zone-boundary point k = (0.5, 0.5, 0.5). The least direct gap lies at the zone-boundary point k = (0.5, 0.5, 0.5). Here k is in the reciprocal axes of the conventional cell."]}, "run_times": {"relaxation_and_ground_state": ["The learned potential PET-MAD, first guess at the structure, which DFT may not use (58 atoms): 39 s on 4 vCPUs (AMD EPYC).", "r²SCAN+rVV10 single point (58 atoms, 20 k-points, spin-polarised): 24 s on 16 vCPUs (Intel Xeon).", "r²SCAN+rVV10 relaxation, 3 runs (58 atoms): from 17 s (20 k-points, 2 steps) to 53 s (20 k-points, 15 steps) on 16 vCPUs (Intel Xeon), summing to 1.8 min.", "r²SCAN+rVV10 single point with band energies, 3 runs (58 atoms, 20 k-points): from 21 s (bands at 95 k-points) to 25 s (bands at 30 k-points) on 16 vCPUs (Intel Xeon), summing to 68 s.", "Together these used 55 vCPU-minutes."]}}